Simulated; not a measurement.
{"formula": "Co2Ni3Pt4", "space_group": "C2/m", "property": "plasma frequency and Fermi velocity", "method": {"name": "r²SCAN", "program": "The DFT code and BoltzTraP2 26.3.1", "known_error": "In our tests on 28 metals, its plasma frequencies missed the measured ones by 13% in the median and were mostly too high, most of all in the magnets Fe and FeSn, at 1.7 and 2.6 times the measured."}, "notes": ["BoltzTraP2 interpolated the bands from 457 irreducible k-points. The sums over the Fermi surface are at 300 K, without spin–orbit coupling. The plasma frequency is Drude's, unscreened. All electrons are taken to have one mean free path λ, which isn't calculated. Correlations that make electrons heavier are left out.", "These are the figures of the magnetic order that is given, and can change much with that order.", "The remaining notes are on the crystal's structure and ground state.", "r²SCAN puts the magnetic metals Cr, Fe and Co too low in energy beside many of their compounds, so one that has been made can seem unstable, most of all where that element is among its competing phases.", "r²SCAN can give a metal moments that are too large, or that the real one lacks, and can choose the wrong order."], "values": {"plasma_frequency_eV": 5.51, "rms_fermi_velocity_1e5_m_per_s": 4.44, "resistivity_times_mean_free_path_1e-16_ohm_m2": 9.45, "lowest_plasma_frequency_eV": 4.41, "highest_plasma_frequency_eV": 6.62, "resistivity_times_mean_free_path_along_best_axis_1e-16_ohm_m2": 6.12, "resistivity_times_mean_free_path_along_worst_axis_1e-16_ohm_m2": 15.3, "spin_polarisation_of_current_percent": 50}, "structure": {"cell": {"a": 13.624, "b": 2.682, "c": 7.158, "beta": 116.02}, "sites": [["Co", "4i", 0.3248, 0, 0.0058], ["Ni", "2a", 0, 0, 0], ["Ni", "4i", 0.148, 0, 0.6753], ["Pt", "4i", 0.1886, 0, 0.3131], ["Pt", "4i", 0.4874, 0, 0.68]], "relaxed_in": "r²SCAN", "starting_structure": "a calculated one from the Alexandria database"}, "ground_state": {"method": "r²SCAN", "program": "dft", "energy_above_hull_meV_per_atom": 47, "magnetic_order": "ferromagnetic"}, "notes_on_the_results": {"notes": ["The plasma frequency is 6.62 eV along b, 5.27 at 2° from a and 4.41 at 2° from the normal to the ab plane, with a root mean square of 5.51.", "The resistivity times λ is 6.12 × 10⁻¹⁶ Ω m² along b, 11.2 at 5° from a and 15.3 at 5° from the normal to the ab plane, with a harmonic mean of 9.45.", "The mean plasma frequency is 4.77 eV for the majority spin and 2.75 eV for the minority spin, which add in squares. In these sums the two spins have 0.14 and 0.62 states per eV and atom, with root-mean-square velocities of 8.87 and 2.46 × 10⁵ m/s. With one relaxation time, the current's spin polarisation is 50%, in favour of the majority spin."]}, "run_times": {"this_property": ["r²SCAN single point with band energies, 4 runs (9 atoms, 960 k-points, spin-polarised): from 38 s (bands at 228 k-points) to 62 s (bands at 320 k-points) on 16 vCPUs (AMD EPYC), summing to 3.1 min.", "BoltzTraP2, band interpolation and Boltzmann transport, 2 runs (9 atoms, 24 bands): 29 s (457 irreducible k-points) and 31 s (205 irreducible k-points) on 4 vCPUs (AMD EPYC).", "Together these used 54 vCPU-minutes."]}}